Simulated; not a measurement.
{"formula": "CsFeCl3·2H2O", "space_group": "Pcca", "property": "electric field gradients and quadrupole couplings", "method": {"name": "r²SCAN+U (U = 2.5 eV on Fe)", "program": "dft", "known_error": "In our tests on 74 crystals, none a known magnet or with a U, 83 quadrupole couplings lay typically 10% from the measured ones, but small ones can be far off, and in four salts with nearly degenerate d orbitals Fe's Mössbauer splittings were mostly 1.6 to 3 times too large."}, "notes": ["The gradients are for atoms at rest. Vzz is the tensor's principal value of largest size. A coupling is the size of eQVzz/h, for the isotope's tabulated quadrupole moment Q (Stone, IAEA, INDC(NDS)-0833, 2021). A site's number counts its element's sites in the structure's order.", "The gradients are those of the magnetic state, whose order, uneven filling of the orbitals or slight distortion can give a site a gradient or an asymmetry that the structure's symmetry forbids. Where it makes a site's atoms differ, the largest is given. An NQR line leaves out the hyperfine field of that order, which would split it.", "Our tests had no ²H. Where water or a CH₃, NH₃ or NH₄ group turns, a measured coupling is an average, and can be far smaller.", "The remaining notes are on the crystal's structure and ground state.", "In our tests on five chlorides and bromides, the gap in r²SCAN with a U was up to 1.5 eV too narrow.", "r²SCAN+U can choose the wrong magnetic order, or give one to a crystal that really has none."], "caution": "The crystal's structure or ground state is in some doubt; see the notes after the results.", "values": {"sites": {"Cs": {"Vzz_1e21_V_per_m2": -4.77, "asymmetry": 0.09, "isotope": "133Cs", "quadrupole_coupling_size_MHz": 0.396, "highest_NQR_line_MHz": 0.085}, "Fe": {"Vzz_1e21_V_per_m2": 20.1, "asymmetry": 0.17}, "O": {"Vzz_1e21_V_per_m2": -13.8, "asymmetry": 0.72, "isotope": "17O", "quadrupole_coupling_size_MHz": 8.56, "highest_NQR_line_MHz": 2.37}, "H1": {"Vzz_1e21_V_per_m2": 3.65, "asymmetry": 0.12, "isotope": "2H", "quadrupole_coupling_size_MHz": 0.252, "highest_NQR_line_MHz": 0.197}, "H2": {"Vzz_1e21_V_per_m2": 3.61, "asymmetry": 0.13, "isotope": "2H", "quadrupole_coupling_size_MHz": 0.249, "highest_NQR_line_MHz": 0.195}, "Cl1": {"Vzz_1e21_V_per_m2": 7.1, "asymmetry": 0.1, "Vzz_axis": "at 27° to its shortest bond (to Fe)", "isotope": "35Cl", "quadrupole_coupling_size_MHz": 14.0, "highest_NQR_line_MHz": 7.03}, "Cl2": {"Vzz_1e21_V_per_m2": 4.7, "asymmetry": 0.61, "Vzz_axis": "at 82° to the line to its nearest atom, an H", "isotope": "35Cl", "quadrupole_coupling_size_MHz": 9.29, "highest_NQR_line_MHz": 4.93}}}, "structure": {"cell": {"a": 8.953, "b": 7.286, "c": 11.382}, "sites": [["Cs", "4d", 0.25, 0, 0.1465], ["Fe", "4c", 0, 0.4727, 0.25], ["O", "8f", 0.0688, 0.3141, 0.867], ["H", "8f", 0.0214, 0.3132, 0.9443], ["H", "8f", 0.1764, 0.3063, 0.881], ["Cl", "4e", 0.25, 0.5, 0.1512], ["Cl", "8f", 0.088, 0.2322, 0.3896]], "relaxed_in": "r²SCAN+U (U = 2.5 eV on Fe)", "starting_structure": "a measured one, of the deuterated compound, from the Crystallography Open Database"}, "ground_state": {"method": "r²SCAN+U", "program": "dft", "energy_above_hull_meV_per_atom": 0, "magnetic_order": "antiferromagnetic"}, "notes_on_the_results": {"notes": ["By Löwdin's projections, Cl1's p orbital along the axis of Vzz holds 1.83 electrons, and the two across it 1.90 each on average; Cl2's p orbital along the axis of Vzz holds 1.83 electrons, and the two across it 1.87 each on average. These counts move charge from anions to cations, so they compare only between sites with like neighbours, and to about 0.03 electron. In our tests an imbalance of under 0.2 electron followed the gradient poorly.", "The remaining notes are on the crystal's structure and ground state.", "The electrons with a U may settle in several states, and this is the lowest that a search found in this cell."]}, "run_times": {"this_property": ["r²SCAN+U single point with electric field gradients (44 atoms, 72 k-points, spin-polarised): 1.8 min on 16 vCPUs (AMD EPYC).", "r²SCAN+U single point (44 atoms, 72 k-points, spin-polarised): 2.3 min on 16 vCPUs (AMD EPYC).", "Together these used 65 vCPU-minutes."]}}